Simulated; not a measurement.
{"formula": "ZrCrP", "space_group": "Pnma", "property": "surface energy and work function", "of": {"face": "(2 1 0)", "termination": "P, with Zr at 0.22 Å beneath it as cut"}, "method": {"name": "r²SCAN on a slab", "program": "dft", "known_error": "In our r²SCAN tests on four faces of Fe and Ni, work functions were 0.25 to 1.0 eV too low, and Fe's mean surface energy matched measurement; other magnets' are untested."}, "notes": ["The slab was started in the crystal's magnetic order, and no other was tried at the face.", "The surface stress is rough: in our test on one face of a metal, it went from 0.8 to 1.9 N/m with the mesh and the thickness.", "The moments are sizes, for each element's outermost atoms, however deep those lie. Each is within a sphere whose radius is about 0.4 of its atom's shortest bond, so a change in that bond at the face changes the value by that alone.", "The cut breaks 15.9 Zr–Cr (2.98 to 3.08 Å), 10.6 Cr–P (2.45 Å), 10.6 Zr–P (2.68 to 2.73 Å), 7.9 Zr–Zr (3.27 to 3.43 Å) and 2.6 Cr–Cr (2.72 Å) bonds per nm², for the two new faces together.", "The slab is bare and stoichiometric. A learned potential (PET-OMat) chose its cut and starting positions, from which r²SCAN relaxed it. A reconstruction may have been missed, and no other thickness was tried.", "The remaining notes are on the crystal's structure and ground state.", "r²SCAN puts the magnetic metals Cr, Fe and Co too low in energy beside many of their compounds, so one that has been made can seem unstable, most of all where that element is among its competing phases.", "r²SCAN can give a metal moments that are too large, or that the real one lacks, and can choose the wrong order.", "r²SCAN's large moments on Cr made several metals' volumes over 5% too large in our tests."], "values": {"surface_energy_J_per_m2": 1.69, "work_function_eV": 4.0, "tensile_surface_stress_averaged_over_directions_N_per_m": 1.4, "outer_atoms_move_out_from_slab_middle_A": {"P": -0.02}, "moment_within_spheres_of_topmost_atoms_μB": {"Cr": 2.97}, "their_moment_within_spheres_in_the_crystal_μB": {"Cr": 2.6}}, "structure": {"cell": {"a": 6.449, "b": 3.738, "c": 7.659}, "sites": [["Zr", "4c", 0.0275, 0.25, 0.1735], ["Cr", "4c", 0.137, 0.25, 0.5571], ["P", "4c", 0.2674, 0.25, 0.8666]], "relaxed_in": "r²SCAN", "starting_structure": "a calculated one from the Materials Project", "slab": {"atoms": 60, "thickness_A": 12.2, "surface_cell": {"a": 7.66, "b": 9.87, "gamma": 90.0}}}, "ground_state": {"method": "r²SCAN", "program": "dft", "energy_above_hull_meV_per_atom": 21, "magnetic_order": "antiferromagnetic"}, "run_times": {"this_property": ["The learned potential PET-OMat, first guess at the structure, which DFT may not use (12 atoms): 11 s on 4 vCPUs (AMD EPYC).", "The learned potential PET-OMat, screening and relaxations of candidate slabs, 3 runs (at most 96 atoms): from 38 s (1 face) to 2.4 min (13 faces) on 16 vCPUs, summing to 4.1 min.", "r²SCAN relaxation in a fixed cell, 3 runs (spin-polarised, cell with vacuum): from 2.2 min (24 atoms, 50 k-points, 5 steps) to 5.0 min (60 atoms, 20 k-points, 6 steps) on 16 vCPUs, summing to 9.9 min.", "r²SCAN single point, 6 runs (spin-polarised): from 55 s (12 atoms, 1,215 k-points) to 5.4 min (60 atoms, 48 k-points, cell with vacuum) on 16 vCPUs (AMD EPYC), summing to 14 min.", "Together these used 7.3 vCPU-hours.", "These runs were for 3 cuts of its faces together."]}}